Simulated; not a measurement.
{"formula": "BaInGaF6", "space_group": "P3m1", "property": "point defect", "of": {"defect": "interstitial F"}, "method": {"name": "r²SCAN supercell at one k-point, searched from several starting structures in PBEsol, corrected for its size, and set against HSE06's band edges", "program": "VASP 6.6.1, with our DFT code for the band edges and the permittivity, and pydefect 0.10.1 for the correction"}, "notes": ["Charges from +1 to −1 were calculated, in a supercell of 54 atoms whose images lie 9.9 Å apart. There, at one mean-value k-point, away from Γ, VASP relaxed nine defect structures with PBEsol, and then, with r²SCAN, the best at each charge that the defect held. A relaxation stops, often at its first step in the second functional, once it is predicted to gain under 4 meV more in the first or 8 meV in the second, and that gain is counted. One that runs out of steps may have up to 50 meV left. The size correction (after Kumagai and Oba) uses a static permittivity of 19 to 29 by axis.", "Only its likeliest places were calculated, so a lower one may have been missed. Only the nearest neighbours are listed, so longer bonds may be left out. HSE06 often makes so wide a gap too narrow, by a few tenths of an eV or, in the widest, by over 2 eV, so levels may lie further from one edge or both than is given, and one just inside the true gap may be missed. The edges' error also passes into the formation energies of charged states, and of those with a shallow or localised carrier.", "The remaining notes are on the crystal's structure and ground state.", "The gap of a halide in r²SCAN is typically 25 to 35% too narrow, by our tests."], "caution": "Some of these results are doubtful; see the notes after them.", "values": {"host_band_gap_eV": 4.81, "stable_charges": [1, -1], "transition_levels": [{"charges": "+1/-1", "above_valence_band_eV": 2.03, "below_conduction_band_eV": 2.79}], "formation_energy_with_fermi_level_at_valence_band_top_eV": {"+1": -0.4, "0": 2.19, "-1": 3.66}, "formation_energy_with_fermi_level_in_mid_gap_eV": 1.25, "growth_for_these_energies": {"favours_the_defect": "most", "chemical_potentials_from_elements_at_0_K_eV": {"F": -3.75}, "in_equilibrium_with": ["the phases into which the crystal would decompose, in its place", "elemental In", "solid InF₂ from Alexandria"]}}, "structure": {"cell": {"a": 5.736, "c": 4.709}, "sites": [["Ba", "1a", 0, 0, 0], ["In", "1b", "1/3", "2/3", 0.4682], ["Ga", "1c", "2/3", "1/3", 0.6732], ["F", "3d", 0.5093, 0.4907, 0.9032], ["F", "3d", 0.8302, 0.1698, 0.4653]], "relaxed_in": "r²SCAN", "starting_structure": "a calculated one from the Alexandria database"}, "ground_state": {"method": "r²SCAN", "program": "our DFT code", "energy_above_hull_meV_per_atom": 43, "magnetic_order": "none"}, "notes_on_the_results": {"notes": ["Aligned by the mean electrostatic potential, HSE06's valence-band top lies 0.38 eV below r²SCAN's, and its conduction-band bottom 0.28 eV above r²SCAN's, whose gap is 4.15 eV with the supercell's settings. Unless it is said below, a deep level stays put while those edges move, so its depth changes by that edge's shift.", "The level (+1/−1) takes more than one electron at once (negative U), and there the charge 0 lies 0.56 eV higher.", "At a charge of −1, it has 1 Ga at 1.92 Å, 1 F at 2.30 Å, 1 In at 2.50 Å and 1 Ba at 2.80 Å, and one F atom has moved 0.9 Å away from it. At a charge of +1, it has 1 In at 1.94 Å and 1 Ba at 2.64 Å.", "These energies put the crystal 43 meV per atom above its competing phases of other formulas, so it is taken as level with them, which narrows the chemical potentials' range or fixes them. From its element at 0 K, whatever else that would form, it costs 3.75 eV less.", "At a charge of +1 at least one starting structure didn't settle, or rearranged the whole cell, and is left out.", "F₂ is taken as no richer than at 1000 K and 1 bar, and all else is at 0 K. With the Fermi level less than 0.40 eV above the valence-band top, or less than 1.15 eV below the conduction-band bottom, its energy is below zero, so it would form until it had pushed the Fermi level back."], "on_the_method": {"known_error": "This sort of defect wasn't checked systematically, but donors' levels deeper than 0.1 eV were 0.4 eV from measured ones on average, and anion vacancies' 0.6 eV; formation energies were 0.5 eV off for Schottky and Frenkel pairs, nearly all in halides, and a like calculation of neutral oxygen vacancies was 0.8 eV off."}}, "run_times": {"this_property": ["Our DFT code, r²SCAN single point (9 atoms, 80 k-points): 8 s on 4 vCPUs (Intel Xeon).", "Our DFT code, HSE06 single point (9 atoms, 48 k-points): 15 s on 16 vCPUs (Intel Xeon).", "Our DFT code, r²SCAN single point with band energies (9 atoms, 150 k-points, bands at 4 k-points): 9 s on 4 vCPUs (Intel Xeon).", "Our DFT code, r²SCAN DFPT Γ-point phonons, permittivity and Born charges with their ground state (9 atoms, 80 k-points, further k-points of its own for the field's response): 34 s on 16 vCPUs (Intel Xeon).", "pydefect, finite-size charge corrections, 10 runs: 1 to 3 s each on 4 vCPUs (AMD EPYC), summing to 21 s.", "Its runs, timed or not, include those on the perfect crystal, and any on an element, but not those behind its hull of competing phases."]}}